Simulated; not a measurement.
{"property": "capture of carriers at a defect's level", "host": "monoclinic HfO₂", "formula": "HfO2", "space_group": "P2_1/c", "defect": "Ca on a site of Hf next to Mg on a site of Hf", "symbol": "Ca_Hf–Mg_Hf", "level": "(-2/-3)", "series": ["Capture at the levels of Ca_Hf–Mg_Hf in monoclinic HfO₂", "Capture at the (-2/-3) level of Ca_Hf in monoclinic HfO₂, alone and with a neighbouring defect", "Capture at the (-2/-3) level of Mg_Hf in monoclinic HfO₂, alone and with a neighbouring defect"], "method": "Every value is calculated by DFT, and not measured, in our plane-wave PAW DFT code. Each is under its method's name: the screened hybrid HSE06; DD-r²SCAN, which is r²SCAN with a share of 1/ε∞ = 0.22 of unscreened exact exchange; the middle-range hybrid HISS; or plain r²SCAN, whose gap is too narrow. The cell has 144 sites, on r²SCAN's lattice, with one mean-value k-point and smooth cutoffs centred on 510 eV (HSE06 and HISS) and 540 eV (DD-r²SCAN and r²SCAN). Each charge's start came from a search of many sites, shapes and spins in r²SCAN and HSE06, on an earlier build. HSE06 relaxed those starts. To find two states that a downhill path joins, one charge's structure is then given the other charge and relaxed. Each method relaxed both states at those spins, and followed each along the line through the minima, with closed shells kept unpolarised. Lower electronic states were searched for at both minima's structures, and not at the other points. The points take a looser SCF tolerance than the default, which moved a test's energy by under 0.2 meV. Where the carrier leaves its orbital on the defect, the difference of the two curves is extended as a straight line. Levels have Kumagai and Oba's correction (Phys. Rev. B 89, 195205), and count from that method's own band edges. The ions beyond the cell are added, as a second vibration that a point charge displaces, to the relaxation energies, Huang–Rhys factors, light, barriers and cross-sections. Cross-sections follow Alkauskas, Yan and Van de Walle (Phys. Rev. B 90, 075202), on each method's anharmonic curves. All take HSE06's electron–phonon coupling with the bands within 26 meV of the edge, uncorrected for the cell's charge, and a point charge's Sommerfeld factor at HSE06's harmonic mean mass. That analysis is by our own code. There is no spin–orbit coupling, dispersion term, vibrational entropy or narrowing of the gap by vibrations.", "lab_check": {"result": "This kind missed most of the marks that were set before it was compared with measurements. Only its levels passed. The figures are HSE06's, mostly for Si, Ge and GaN, and no gate oxide or silicon nitride was checked.", "levels": "Passed in HSE06 and DD-r²SCAN, and missed in the other two. 55 of 57 were found, and missed by 0.13 eV on average (10% of the gap), and by up to 0.67. DD-r²SCAN's missed by 0.13, HISS's by 0.18 and r²SCAN's by 0.28. Differences within a host missed by 0.14 eV, which is 90% of their mean size, though those over 0.2 eV had the right sign in 93% of pairs. The only three in oxides (Ga₂O₃ and ZnO) were all about 0.4 eV too shallow (34 to 71% of their depth). HSE06's gaps of GaN and AlN are 8% too narrow, and the other hybrids' 5 to 16% too wide. Oxides' gaps may be further off.", "relaxation_energies": "Missed. 20 were too large by 0.17 eV on average (53% of the measured mean), as an offset and not a factor, and the other hybrids' were larger still. In GaN about 0.07 eV of that comes from how the measured ones are defined. Changes within a host were good to 28%, and those over 0.1 eV had the right sign in 96% of pairs. Ten phonon energies were 37% too low, largely as they leave out the ions beyond the cell.", "light": "Missed. All 16 energies were too low, by 0.45 eV on average (17%; DD-r²SCAN's missed by 12% and HISS's by 11%) and by up to 1.3 in ZnO, though changes over 0.2 eV within a host all had the right sign. Ten widths in GaN were within 11% on average, but their order was unreliable.", "cross_sections": "Missed badly. 30 of 44 got a value. The 16 that release under three times their relaxation energy were off by a median factor of 10, and by up to 10⁵. The other 14 were off by a median factor of about 6,000, and by up to 10¹⁰ or more, nearly all too low, as were all 7 at attractive centres.", "barriers": "Missed. The cross-sections' own had a value for only 11, which missed by 0.02 eV on average, or as much as their size. Of the 16 classical barriers on the curves, 8 were under 0.1 eV, and the rest were 0.12 to 2.3 eV. So a high barrier or a small cross-section here doesn't show that the real capture is slow."}, "known_error": "A random sample, of 69 levels of 25 defects, was repeated in HSE06 in a cell about twice as large, at one k-point. In gaps over 2 eV the levels moved by 0.3% of the gap on average, the relaxation energies by 1.5% of their mean and the barriers by 5% of theirs. In narrower gaps those were 1.3%, 7% and 27%, the last mostly in a few cases. Cross-sections typically moved under twofold, but at worst by over 10⁵ (in Ge). By the later, fuller set of those repeats, about one in nine distances between the minima, and one in seven Huang–Rhys factors, moved by 10% or more. Searching 26 crossings in all coordinates changed their barriers by about 20% of their mean, and lowered 5 by over 0.1 eV. In a small cell, VASP's HSE06 repeated 172 sums of the two relaxation energies to 0.3% of their mean in the wider gaps, and to 0.5% in the narrower. In one more it ended in another electronic state, and was 55% higher. A barrier that rests on an extended curve is rough. Searching 61 defects again, with three times the random moves, found a lower state at 7 of their 183 stable charges (4%).", "definitions": "Q is the mass-weighted distance along the straight line from the higher charge's minimum (x = 0) to the lower's (x = 1). A charge's relaxation energy is its energy at the other's structure above its own minimum. Its phonon energy is from the cell's curvature along Q about that minimum, and its Huang–Rhys factor counts the phonons in its relaxation. A barrier on the curves is the least classical energy at which the two states meet, with the carrier at its band's edge. Tunnelling or a crossing off the line can make a real activation energy far lower, and a repulsive centre's field adds to it. Marcus's is (released − λ)²/4λ, for the mean relaxation energy λ, where the two are within twofold. A capture is inverted if it releases more than the final charge's relaxation energy. Light's energies are vertical ones, between the level and that band's edge. They're given where they lie in the gap and both charges keep the carrier on the defect, and don't show that it glows. A width is at half height, for a Gaussian. It takes one vibration along the line for all those in the cell, and so is narrower than they would give wherever soft and stiff ones both take part. A cross-section is for direct capture by many phonons alone, into one final structure, and is the coefficient over √(3kT/m), with the density-of-states mass. It leaves out capture through excited or hydrogen-like states, other vibrations, Auger capture and light, so a real one can be far larger. The carrier is taken to be in its band, though many oxides trap holes by themselves. A host's atom between the sites, with an empty site beside it, has sometimes just swung aside by about 1 Å, with its bonds whole. A small v is a vacancy.", "notes_with_values_in_HSE06_unless_they_name_another_method": ["In this host HSE06 traps a hole with no defect, about 0.11 eV from its band's edge. So a defect binds one only by as much as its level is deeper than that.", "Some of these results are doubtful; see the notes after them."], "band_gap_eV": {"HSE06": 5.72, "DD-r²SCAN": 6.58, "HISS": 6.58, "r²SCAN": 4.59}, "level_above_valence_band_eV": {"HSE06": 2.21, "DD-r²SCAN": 2.46, "HISS": 2.78, "r²SCAN": 1.19}, "distance_between_the_minima_u½Å": {"HSE06": 3.77, "DD-r²SCAN": 3.85, "HISS": 3.98, "r²SCAN": 3.74}, "longest_move_of_an_atom_Å": {"HSE06": 0.62, "DD-r²SCAN": 0.64, "HISS": 0.68, "r²SCAN": 0.6}, "part_of_each_relaxation_energy_from_ions_beyond_the_cell_eV": 0.28, "states": [{"charge": -2, "net_spin_μB": 0, "structure_in_HSE06": "One O lies between the sites, with 1 O at 1.46 Å, 1 Mg at 1.99 Å and 2 Hf at 2.11 to 2.76 Å. One Ca lies on a 7-fold site of Hf, with 6 O at 2.18 to 2.38 Å. One Mg lies 0.41 Å from a 7-fold site of Hf, with 6 O at 1.96 to 2.37 Å. A 3-fold site of O is empty, 1.12 Å from the O, 2.01 Å from the Ca and 2.38 Å from the Mg.", "relaxation_energy_eV": {"HSE06": 2.6, "DD-r²SCAN": 2.76, "HISS": 3.37, "r²SCAN": 1.52}, "phonon_energy_meV": {"HSE06": 66, "DD-r²SCAN": 66, "HISS": 71, "r²SCAN": 60}, "Huang_Rhys_factor": {"HSE06": 39.0, "DD-r²SCAN": 41.0, "HISS": 47.0, "r²SCAN": 24.0}}, {"charge": -3, "net_spin_μB": 1, "structure_in_HSE06": "One Ca lies on a 7-fold site of Hf, with 7 O at 2.19 to 2.45 Å. One Mg lies on a 7-fold site of Hf, with 6 O at 1.99 to 2.29 Å. Those two atoms are 3.92 Å apart.", "relaxation_is_a_rough_one_from_an_extended_curve_in": "HSE06, HISS and r²SCAN", "relaxation_energy_eV": {"HSE06": 4.32, "DD-r²SCAN": 4.4, "HISS": 4.8, "r²SCAN": 3.94}, "phonon_energy_meV": {"HSE06": 40, "DD-r²SCAN": 39, "HISS": 37, "r²SCAN": 39}, "Huang_Rhys_factor": {"HSE06": 110.0, "DD-r²SCAN": 110.0, "HISS": 130.0, "r²SCAN": 98.0}}], "electron_capture": {"reaction": "Ca_Hf–Mg_Hf(-2) + e⁻ → Ca_Hf–Mg_Hf(-3)", "centre": "repulsive", "energy_released_eV": {"HSE06": 3.51, "DD-r²SCAN": 4.12, "HISS": 3.8, "r²SCAN": 3.4}, "barrier_rests_on_an_extended_curve_in": "HSE06, DD-r²SCAN, HISS and r²SCAN", "barrier_on_the_curves_eV": {"HSE06": 0.04, "DD-r²SCAN": 0.01, "HISS": 0.06, "r²SCAN": 0.02}, "Marcus's_barrier_eV": {"HSE06": 0.0, "DD-r²SCAN": 0.02, "HISS": 0.01}, "no_cross_section": "No usable electron–phonon coupling was obtained."}, "hole_capture": {"reaction": "Ca_Hf–Mg_Hf(-3) + h⁺ → Ca_Hf–Mg_Hf(-2)", "centre": "attractive", "energy_released_eV": {"HSE06": 2.21, "DD-r²SCAN": 2.46, "HISS": 2.78, "r²SCAN": 1.19}, "barrier_on_the_curves_eV": {"HSE06": 0.05, "DD-r²SCAN": 0.03, "HISS": 0.06, "r²SCAN": 0.09}, "Marcus's_barrier_eV": {"HSE06": 0.11, "DD-r²SCAN": 0.09, "HISS": 0.1}, "no_cross_section": "No usable electron–phonon coupling was obtained."}, "agreement_between_methods": {"the_level_lies": {"in the gap's lower half": "HSE06, DD-r²SCAN, HISS and r²SCAN"}, "the_lower_barrier_on_the_curves_is": {"neither, within 0.05 eV or both too high": "HSE06, DD-r²SCAN and HISS", "the electron's": "r²SCAN"}, "the_electron's_capture_is": {"not inverted": "HSE06, DD-r²SCAN, HISS and r²SCAN"}, "the_hole's_capture_is": {"not inverted": "HSE06, DD-r²SCAN, HISS and r²SCAN"}, "range_of_λ_among_the_hybrids_as_percent_of_its_mean": 17}, "atoms_in_HSE06": {"orbital_that_takes_the_carrier": "By Löwdin's projections at x = 0.5 and one k-point, which can make like atoms differ, it has 48% on O1 (mostly p) and 39% on O2 (mostly p), and 1% on the half of the atoms that is furthest from the defect.", "bonds_and_near_distances_that_change_most_Å_from_-2_to_-3": ["O1–O2 1.460 → 2.162", "O1–Ca1 3.103 → 2.408", "O1–Hf2 2.759 → 3.059", "Hf3–O2 2.254 → 2.118", "O4–Mg1 1.996 → 2.093", "O12–Mg1 2.366 → 2.289"], "columns": "atom | place at x = 0, in Å from the defect's middle | move to x = 1, in Å | moments at x = 0 and 1, in μB | Bader charges likewise", "nearest_atoms": ["O1 | 0.92 -0.01 0.52 | -0.55 0.20 -0.20 | 0.00 0.62 | -0.75 -1.01", "Mg1 | 1.04 -1.56 -0.71 | -0.01 0.12 0.08 | 0.00 0.01 | 1.76 1.76", "Ca1 | -1.84 1.28 -0.06 | 0.08 -0.03 0.02 | 0.00 0.03 | 1.60 1.60", "O2 | 2.19 -0.05 1.24 | 0.09 -0.01 0.06 | 0.00 0.30 | -0.79 -1.22", "O3 | -0.77 -2.31 -0.74 | 0.02 -0.02 -0.02 | 0.00 0.00 | -1.42 -1.41", "O4 | 2.19 -2.86 -1.70 | -0.02 0.02 0.02 | 0.00 0.00 | -1.45 -1.44", "O5 | 0.25 -0.52 -2.31 | 0.03 -0.06 -0.10 | 0.00 0.00 | -1.41 -1.39", "Hf1 | 0.59 1.02 2.33 | 0.03 -0.08 -0.10 | 0.00 0.00 | 2.73 2.74", "O6 | 1.76 -2.70 0.98 | -0.02 0.00 0.00 | 0.00 0.00 | -1.44 -1.44", "O7 | -0.61 2.92 -0.80 | -0.03 0.06 0.02 | 0.00 0.00 | -1.36 -1.35", "O8 | -2.59 -0.21 -1.54 | 0.01 0.00 0.00 | 0.00 0.00 | -1.41 -1.41", "O9 | -1.06 2.01 1.95 | 0.01 0.01 0.03 | 0.00 0.00 | -1.36 -1.36", "O10 | -3.01 -0.29 1.21 | -0.01 0.00 0.00 | 0.00 0.00 | -1.41 -1.40", "O11 | -3.50 2.53 1.03 | 0.00 -0.01 0.00 | 0.00 0.00 | -1.41 -1.41", "O12 | 2.72 -0.10 -1.51 | -0.04 -0.01 0.02 | 0.00 0.00 | -1.42 -1.44", "Hf2 | 3.23 1.37 -0.10 | -0.04 -0.05 0.05 | 0.00 0.00 | 2.76 2.77", "Hf3 | 2.82 -1.74 2.60 | -0.01 0.06 -0.03 | 0.00 0.01 | 2.75 2.75"]}, "curves_in_HSE06": {"columns": "x | Q in u½Å | the cell's energy in eV above its own minimum, of Ca_Hf–Mg_Hf(-2) | of Ca_Hf–Mg_Hf(-3). Brackets mark a point that the curve leaves out, as one charge's electrons are changing their state there or before it, and a dash one that wasn't obtained.", "points": ["-0.46 | -1.74 | 2.659 | –", "-0.36 | -1.37 | 1.449 | –", "-0.26 | -0.97 | 0.638 | –", "-0.16 | -0.61 | 0.222 | (4.245)", "0.00 | 0.00 | 0.000 | (3.902)", "0.17 | 0.63 | 0.163 | 2.634", "0.33 | 1.26 | 0.547 | 1.538", "0.50 | 1.89 | 1.035 | 0.790", "0.67 | 2.52 | 1.536 | 0.325", "0.83 | 3.14 | 1.977 | 0.076", "1.00 | 3.77 | 2.319 | 0.000", "1.22 | 4.61 | (2.624) | 0.127", "1.49 | 5.61 | (2.991) | 0.580", "1.77 | 6.66 | – | 1.609", "1.92 | 7.25 | – | 2.645"]}, "host_crystal": {"primitive_cell_Å": ["5.1136 0.0000 -0.0068", "0.0000 5.1816 0.0000", "-0.8647 0.0000 5.2237"], "supercell_matrix": [[-1, 2, -1], [1, 2, 1], [2, -1, -1]], "nearest_image_Å": 12.4, "means_over_directions_in_r²SCAN": {"optical_permittivity": 4.55, "static_permittivity": 17.6, "mean_longitudinal_optical_phonon_meV": 83}, "masses_of_one_band_and_valley_in_HSE06": {"electron": {"density_of_states": 1.6, "harmonic_mean": 1.3}, "hole": {"density_of_states": 3.1, "harmonic_mean": 2.7}}}, "notes_on_the_results": {"notes_with_values_in_HSE06_unless_they_name_another_method": ["At the other charge's structure Ca_Hf–Mg_Hf(-2) has a lower electronic state than the one whose values are given: by 0.65 eV in HSE06 (net spin 2 μB), 0.81 eV in DD-r²SCAN (net spin 2 μB), 1.02 eV in HISS (net spin 2 μB) and 0.50 eV in r²SCAN (net spin 2 μB).", "Ca_Hf–Mg_Hf(-3) is never the lowest charge (a negative U), by at least 0.13 eV: -2 and -4 are equal at 2.09 eV from the valence band's edge.", "In HSE06, DD-r²SCAN, HISS and r²SCAN an atom moves by over 0.6 Å, so one straight vibration describes the change only roughly.", "In DD-r²SCAN the carrier changes its orbital on the defect between the minima. The curves keep to one orbital, so barriers beyond that change are less sure."]}, "run_times": ["HSE06 relaxation and search for lower electronic states in our DFT code, 3 runs (144 atoms): 38 s each on one H100.", "HSE06 in our DFT code: both charges' relaxations, the points of both curves, and the searches for lower electronic states (144 atoms): 344 s on one H100.", "HSE06 relaxation of the perfect supercell, and band edges in the primitive cell, in our DFT code (144 atoms): 19 s on one H200.", "HSE06 electron–phonon couplings with the band edges in our DFT code (144 atoms): 69 s on one H100.", "DD-r²SCAN in our DFT code: both charges' relaxations, the points of both curves, and the searches for lower electronic states (144 atoms): 464 s on one H100.", "DD-r²SCAN relaxation of the perfect supercell, and band edges in the primitive cell, in our DFT code (144 atoms): 17 s on one H200.", "HISS in our DFT code: both charges' relaxations, the points of both curves, and the searches for lower electronic states (144 atoms): 528 s on one H100.", "HISS relaxation of the perfect supercell, and band edges in the primitive cell, in our DFT code (144 atoms): 49 s on one H200.", "r²SCAN in our DFT code: both charges' relaxations, the points of both curves, and the searches for lower electronic states (144 atoms): 1,582 s on 32 vCPUs (AMD EPYC 9755).", "r²SCAN relaxation of the perfect supercell, and band edges in the primitive cell, in our DFT code (144 atoms): 20 s on 32 vCPUs (AMD EPYC)."]}